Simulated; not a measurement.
{"formula": "In12SnBi7", "space_group": "R-3", "property": "Mössbauer parameters", "of": {"nucleus": "119Sn"}, "method": {"name": "r²SCAN+rVV10", "program": "dft", "known_error": "In our tests its isomer shifts missed 27 measured ones by 0.12 mm/s on average, and its splittings were typically a quarter off, and too large for tin(II)."}, "notes": ["The parameters are for atoms at rest. Velocities are for the γ ray of 23.87 keV. The splitting has the sign of eQVzz, for the excited level's tabulated quadrupole moment Q of −132 mb (Stone, IAEA, INDC(NDS)-0833, 2021).", "The isomer shift is against CaSnO₃ or SnO₂, from the density at the nucleus by a straight line that is fitted to the measured shifts of 27 sites. How well it ranks similar crystals hasn't been tested.", "Spin–orbit coupling is left out, which can move the gradients at and beside In, Sn and Bi. In our tests it moved some heavy elements' by next to nothing, and Bi's in Bi₂Se₃ by over half."], "caution": "Some of these results are doubtful; see the notes after them.", "values": {"sites": {"Sn": {"isomer_shift_mm_per_s": 2.93, "quadrupole_splitting_mm_per_s": 0.02}}}, "structure": {"cell": {"a": 14.826, "c": 9.021}, "sites": [["In", "18f", 0.0753, 0.2483, 0.4671], ["In", "18f", 0.0213, 0.2535, 0.1336], ["Sn", "3a", 0, 0, 0], ["Bi", "3b", 0, 0, 0.5], ["Bi", "18f", 0.0311, 0.1945, 0.808]], "relaxed_in": "r²SCAN+rVV10", "starting_structure": "a calculated one from the Alexandria database"}, "ground_state": {"method": "r²SCAN+rVV10", "program": "dft", "energy_above_hull_meV_per_atom": 70, "magnetic_order": "none"}, "notes_on_the_results": {"notes": ["At Sn, a coarser mesh of k-points changes the quadrupole splitting by 0.01 mm/s.", "So its gradient, in 10²¹ V/m², isn't given as a value: Vzz = −0.26 along c and η = 0.", "By Löwdin's projections, Sn's valence shell holds 1.71 s and 2.18 p electrons, of which the p orbital along the axis of Vzz holds 0.76 electrons, and the two across it 0.71 each on average. These counts move charge from anions to cations, so they compare only between sites with like neighbours, and to about 0.03 electron. In our tests an imbalance of under 0.2 electron followed the gradient poorly. In a few test crystals an s electron was worth about +3.6 mm/s of shift, and a p electron −0.4.", "The remaining notes are on the crystal's structure and ground state.", "The crystal's relaxation moved far from the starting structure."]}, "run_times": {"this_property": ["r²SCAN+rVV10 single point with electric field gradients, 2 runs (20 atoms): 30 s (7×7×7 k-mesh) and 31 s (200 k-points) on 16 vCPUs (Intel Xeon).", "r²SCAN+rVV10 single point (20 atoms, 200 k-points): 46 s on 16 vCPUs (Intel Xeon).", "Together these used 29 vCPU-minutes."]}}